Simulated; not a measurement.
{"formula": "LaCeBe26", "space_group": "F432", "property": "Bader charges", "method": {"name": "r²SCAN, with Bader's analysis of the density", "program": "our DFT code", "known_error": "In our tests on over 100 crystals, our DFT code's and VASP's mean charges of an element differed by 0.01 e in the median, and by about 0.3 e at most, in perchlorates, where our DFT code's match a calculation with all the electrons."}, "notes": ["Sites are numbered by element in the order of the structure's list, and are given only where an element's atoms differ by 0.05 e or more.", "A Bader charge is not an oxidation state: in a salt it's usually smaller, and in an alloy it also counts how the atoms share the space.", "Our own script averages the atoms' charges, and gives any maximum of the density on a bond between two like atoms of a non-metal or metalloid to those atoms.", "Electrons between the atoms, as in an electride, count as an atom's unless the density has a maximum there.", "The remaining notes are on the crystal's structure and ground state.", "r²SCAN leaves the 4f electron of trivalent Ce at the Fermi level, which can make an insulator a metal. A partly filled 4f shell has several states in r²SCAN, and a calculation can end in one that is up to 0.1 eV per atom above the lowest.", "r²SCAN can give a metal moments that are too large, or that the real one lacks, and can choose the wrong order."], "caution": "The crystal's structure or ground state is in some doubt; see the notes after the results.", "structure": {"cell": {"a": 10.357}, "sites": [["La", "4a", 0, 0, 0], ["Ce", "4b", 0.5, 0.5, 0.5], ["Be", "8c", 0.25, 0.25, 0.25], ["Be", "96j", 0.0747, 0.1377, 0.7488]], "relaxed_in": "r²SCAN", "starting_structure": "a calculated one from the Materials Project"}, "values": {"mean_charges_e": {"La": 1.32, "Ce": 1.36, "Be": -0.1}, "charges_of_unlike_sites_e": {"Be1": -8.11, "Be2": 0.56}, "mean_basin_volumes_Å3": {"La": 20.0, "Ce": 19.3, "Be": 9.2}}, "ground_state": {"method": "r²SCAN", "program": "our DFT code", "energy_above_hull_meV_per_atom": 0, "magnetic_order": "antiferromagnetic", "kind_of_order_is_decided_in_this_method": false}, "notes_on_the_results": {"notes": ["The remaining notes are on the crystal's structure and ground state.", "The magnetic order is undecided, since the states that were compared may fill their orbitals differently."]}, "run_times": {"this_property": ["Our DFT code, r²SCAN single point with Bader charges (56 atoms, 216 k-points, spin-polarised): 16 min on 16 vCPUs (Intel Xeon)."]}}